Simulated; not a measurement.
{"formula": "Rb2Se3", "space_group": "Cmc2_1", "property": "surface energy and band edges", "of": {"face": "(0 2 1)", "terminations": ["half a plane of Rb, with Rb at 0.48 Å and 2 Se at 1.57 Å beneath it as cut", "half a plane of Rb, with Rb at 0.61 Å and Se at 1.00 Å beneath it as cut"]}, "method": {"name": "r²SCAN+rVV10 on a slab", "program": "dft"}, "notes": ["The cut leaves half of one plane on each side, and a face that ends in a whole plane can have very different values.", "The cut breaks 18.9 Rb–Se (3.37 to 4.23 Å) bonds per nm², besides 4.7 Rb–Se (4.42 to 4.49 Å) contacts, for the two new faces together.", "The slab's two sides differ, so its energy and stress are their means, and any pair of numbers is in the order of the terminations.", "The slab is bare and stoichiometric. A learned potential (PET-OMat) chose its cut."], "caution": "Some of these results are doubtful; see the notes after them.", "values": {"mean_surface_energy_J_per_m2": null, "ionisation_energy_eV": null, "electron_affinity_eV": null}, "structure": {"cell": {"a": 7.766, "b": 10.853, "c": 7.838}, "sites": [["Rb", "4a", 0, 0.0802, 0], ["Rb", "4a", 0, 0.402, 0.2209], ["Se", "4a", 0, 0.2893, 0.6699], ["Se", "8b", 0.2411, 0.3377, 0.8473]], "relaxed_in": "r²SCAN+rVV10", "starting_structure": "a measured one from the Crystallography Open Database", "slab": {"atoms": 100, "thickness_A": 22.3, "surface_cell": {"a": 10.29, "b": 15.05, "gamma": 107.1}}}, "ground_state": {"method": "r²SCAN+rVV10", "program": "dft", "energy_above_hull_meV_per_atom": 0, "magnetic_order": "none"}, "notes_on_the_results": {"notes": ["As cut, the slab has an electric field inside, from a polar cut or from charge that passes between its sides, and it wasn't relaxed. Another termination of this face needn't have one. Such a field tilts a slab's levels, and makes its energy depend on its thickness. So its figures are unreliable, and none is given as a value.", "The remaining notes are on the crystal's structure and ground state.", "At its size, the gap in r²SCAN+rVV10 is typically 20 to 40% too narrow, by our tests, and can be under half the real one."], "on_the_method": {"known_error": "None applies, since it gives no value."}}, "run_times": {"this_property": ["The learned potential PET-OMat, first guess at the structure, which DFT may not use (10 atoms): 9 s on 4 vCPUs (AMD EPYC).", "The learned potential PET-OMat, screening and relaxations of candidate slabs, 5 runs (at most 128 atoms): from 44 s (1 face) to 4.5 min (13 faces) on 16 vCPUs, summing to 11 min.", "r²SCAN+rVV10 relaxation in a fixed cell, 6 runs (cell with vacuum): from 24 s (20 atoms, 12 k-points, 5 steps) to 42 s (40 atoms, 9 k-points, 5 steps) on 16 vCPUs (AMD EPYC), summing to 3.4 min.", "r²SCAN+rVV10 single point, 23 runs: from 16 s (30 atoms, 9 k-points, cell with vacuum) to 12 min (100 atoms, 30 k-points, cell with vacuum) on 16 vCPUs (AMD EPYC), summing to 47 min.", "r²SCAN+rVV10 single point, 6 runs: from 25 s (10 atoms, 5×5×5 k-mesh) to 38 s (10 atoms, 105 k-points) on 4 vCPUs (AMD EPYC), summing to 3.1 min.", "r²SCAN+rVV10 single point with band energies, 3 runs (bands at 16 k-points, cell with vacuum): from 49 s (30 atoms, 20 k-points) to 81 s (40 atoms, 16 k-points) on 16 vCPUs (AMD EPYC), summing to 3.5 min.", "r²SCAN+rVV10 single point with band energies, 2 runs (10 atoms, bands at 1 k-point): 15 s (48 k-points) and 17 s (64 k-points) on 4 vCPUs (AMD EPYC).", "HSE06 single point with band energies (10 atoms, 48 k-points, bands at 1 k-point): 21 s on 16 vCPUs (AMD EPYC).", "HSE06 single point, 3 runs (9 k-points, cell with vacuum): from 60 s (20 atoms) to 2.5 min (30 atoms) on 16 vCPUs (AMD EPYC), summing to 5.6 min.", "Together these used 19 vCPU-hours.", "These runs were for 9 cuts of its faces together."]}}